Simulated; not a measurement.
{"formula": "Sc2(SeO3)3", "space_group": "P6_3/m", "property": "point defect", "of": {"defect": "C on O's site", "site": ["O", "12i", 0.1678, 0.7489, 0.5783]}, "method": {"name": "r²SCAN supercell at one k-point, searched from several starting structures in PBEsol, relaxed in VASP, given its energies by single points in our DFT code, corrected for its size, and set against HSE06's band edges", "program": "VASP 6.6.1 for the supercells' structures, with our DFT code for their energies, our DFT code for the band edges and the permittivity, and pydefect 0.10.1 for the correction", "known_error": "Twenty-four acceptors' levels were 0.26 eV from measured ones on average, and mostly too deep, and localised holes were up to 0.8 eV too deep; formation energies were 0.5 eV off for Schottky and Frenkel pairs, nearly all in halides, and a like calculation of neutral oxygen vacancies was 0.8 eV off. All those tests but the oxygen vacancies' had VASP's energies for the supercells, and not our DFT code's. The cells weren't relaxed again in our DFT code, which would usually change the energies only slightly. A capture's relaxation and emission peak are more sensitive to that."}, "notes": ["The remaining notes are on the crystal's structure and ground state.", "The gap in r²SCAN is typically 20 to 30% too narrow, by our tests."], "caution": "Some of these results are doubtful; see the notes after them.", "values": {"host_band_gap_eV": 5.71, "stable_charges": [4, 2, 1, 0, -1, -2], "further_charges_may_be_stable": true, "transition_levels": [{"charges": "+4/+2", "above_valence_band_eV": 1.33, "below_conduction_band_eV": 4.38}, {"charges": "+2/+1", "above_valence_band_eV": 2.09, "below_conduction_band_eV": 3.62}, {"charges": "+1/0", "above_valence_band_eV": 2.89, "below_conduction_band_eV": 2.82}, {"charges": "0/-1", "above_valence_band_eV": null, "below_conduction_band_eV": null}, {"charges": "-1/-2", "above_valence_band_eV": 4.03, "below_conduction_band_eV": 1.68, "kind": "hole localised at the defect"}], "formation_energy_with_fermi_level_at_valence_band_top_eV": {"+4": null, "+3": -0.38, "+2": null, "+1": 2.93, "0": 5.82, "-1": 9.41, "-2": 13.44}, "formation_energy_with_fermi_level_in_mid_gap_eV": 5.78, "growth_for_these_energies": {"favours_the_defect": "most", "chemical_potentials_from_elements_at_0_K_eV": {"C": -1.53, "O": -1.28}, "in_equilibrium_with": ["elemental Se", "solid Sc₂O₂(SeO₃) from OQMD", "solid CO₂ from the Materials Project"]}, "unpaired_electrons": {"+4": 0, "+2": null, "+1": 1, "0": 0, "-1": 1, "-2": 0}}, "structure": {"cell": {"a": 8.187, "c": 7.671}, "sites": [["Sc", "4f", "1/3", "2/3", 0.0449], ["Se", "6h", 0.3018, 0.0319, 0.25], ["O", "6h", 0.1275, 0.509, 0.25], ["O", "12i", 0.1678, 0.7489, 0.5783]], "relaxed_in": "r²SCAN", "starting_structure": "a measured one from the Crystallography Open Database"}, "ground_state": {"method": "r²SCAN", "program": "our DFT code", "energy_above_hull_meV_per_atom": 0, "magnetic_order": "none"}, "notes_on_the_results": {"notes": ["Charges from +4 to −2 were calculated, in a supercell of 84 atoms whose images lie 11.2 Å apart. There, at one mean-value k-point, away from Γ, VASP relaxed 25 defect structures with PBEsol, and then, with r²SCAN, the best at each charge that the defect held. A relaxation stops, often at its first step in the second functional, once it is predicted to gain under 4 meV more in the first or 8 meV in the second, and that gain is counted. One that runs out of steps may have up to 50 meV left. The size correction (after Kumagai and Oba) uses a static permittivity of 7.5 to 9.1 by axis. Of two sites it is on the one that is lowest at a charge of −2, by 0.49 eV in PBEsol. Its other charges were started only there, and on another site its levels may differ.", "Aligned by the mean electrostatic potential, HSE06's valence-band top lies 0.63 eV below r²SCAN's, and its conduction-band bottom 0.58 eV above r²SCAN's, whose gap is 4.50 eV with the supercell's settings. Unless it is said below, a deep level stays put while those edges move, so its depth changes by that edge's shift.", "The formation energies and levels are from single points in our DFT code with r²SCAN, at the same k-point, on the structures that VASP relaxed: the perfect cell's and the defect's at charges of +4, +3, +2, +1, 0, −1 and −2, and also as the trapped hole distorts it. The elements' energies are our DFT code's too, as the chemical potentials are. The structures, the spins, the orbitals that decide which states count and the relaxation that follows a capture are VASP's. So are r²SCAN's own gap and band edges above, and the energy by which the perfect crystal traps a carrier, which therefore compares only roughly with the energies here.", "The level (+4/+2) takes more than one electron at once (negative U), and there the charge +3 lies 0.12 eV higher. The level (0/−1) isn't settled, since if the localised hole comes out too deep, it comes out too near the valence band. The crossing (0/−2) doesn't depend on that, and lies 3.81 eV above the valence-band top. At the level (−1/−2) the hole is localised on and around one C (one with 1 O neighbour). Its energy is taken from the orbital that it empties, in the distorted cell with that orbital filled, since r²SCAN would spread it out, and moves with the valence-band top from r²SCAN to HSE06. In our tests holes that spread this far over their neighbours came out 0.2 to 0.3 eV too deep in a cell of the usual size.", "At a charge of −2, it has 1 O at 1.24 Å, where O had 1 Se at 1.68 Å and 1 Sc at 2.02 Å (of which 1 Sc is now 2.26 Å away and 1 Se is now 1.92 Å away), and lies 1.3 Å off the site, and one Se atom has moved 1.5 Å off its site. At a charge of 0, it has 1 O at 1.26 Å, where O had 1 Se at 1.68 Å and 1 Sc at 2.02 Å (of which 1 Sc is now 2.48 Å away and 1 Se is now 1.94 Å away), and lies 1.3 Å off the site, and one O atom has moved 1.2 Å off its site. At a charge of +1, with one unpaired electron and 68% of the atoms' spin on one Se, it has 1 O at 1.18 Å, where O had 1 Se at 1.68 Å and 1 Sc at 2.02 Å (of which 1 Sc is now 2.47 Å away and 1 Se is now 2.30 Å away), and lies 1.0 Å off the site, and one Se atom has moved 1.0 Å off its site. At a charge of +2, it has 1 O at 1.16 Å, where O had 1 Se at 1.68 Å and 1 Sc at 2.02 Å (of which 1 Sc is now 2.48 Å away and 1 Se is now 2.58 Å away), and lies 1.0 Å off the site, and one Se atom has moved 1.4 Å off its site. At a charge of +4, it has 1 O at 1.15 Å, where O had 1 Se at 1.68 Å and 1 Sc at 2.02 Å (of which 1 Sc is now 2.50 Å away and 1 Se is now 3.26 Å away), and lies 1.0 Å off the site, and one O atom has moved 1.3 Å towards the defect's site. At a charge of −1 the defect has the localised hole. 26% of its orbital is on one C, with 23% on one Se, 18% on one Sc and 18% on one O nearby. The C's bond to O, of 1.24 Å, shortens by 0.03 Å.", "Where this defect's charge is +4, +3, −1 or −2, an atom has left its site, or a carrier lies some way off, so the defect has no clear centre. The size correction's point charge is then put at whichever of several places, among the defect's parts, makes the correction largest. One point charge describes so extended a defect only roughly, so those energies and their levels are less sure.", "By this method a hole also traps itself in the perfect crystal, by 0.82 eV, so no more than the rest of its depth binds it to the defect.", "These numbers aren't settled, and are only for information. Counted from the valence-band top, the runs put the level (0/−1) at 3.59 eV.", "O₂ is taken as no richer than at 1000 K and 1 bar, and all else is at 0 K. With the Fermi level near enough to the valence-band top its energy may be below zero, and if so it would form until it had pushed the Fermi level back.", "The size correction reaches 2.8 eV, so the energy at a charge of +4 and +3 is less sure. The charge −1 is stable by only 0.22 eV, which is within this method's error, so it may not be stable at all. No charge more positive than +4 was calculated, though it may reach one, so a level may be missing, and the formation energy too high. Only the nearest neighbours are listed, so longer bonds may be left out. HSE06 often makes so wide a gap too narrow, by a few tenths of an eV or, in the widest, by over 2 eV, so levels may lie further from one edge or both than is given, and one just inside the true gap may be missed. The edges' error also passes into the formation energies of charged states, and of those with a shallow or localised carrier.", "At one or more charges, the potentials at the distant atoms, on which the correction for the supercell's size is aligned, disagree among themselves. So that correction is unusually uncertain there, and the values that it's likeliest to spoil aren't given.", "With two or more holes, this defect may have a lower structure than the search found, since the atoms around it can then bond or move in more ways than were tried. So the values that this is likeliest to change aren't given, and the others are for the structures that were found."]}, "run_times": {"this_property": ["Our DFT code, r²SCAN single point, 10 runs: from 9 s (28 atoms, 3×3×3 k-mesh) to 74 s (84 atoms, 1 k-point, spin-polarised, charged cell) on 4 vCPUs (Intel Xeon), summing to 7.2 min.", "Our DFT code, HSE06 single point with band energies (28 atoms, 3×3×3 k-mesh, bands at 1 k-point): 2.0 min on 16 vCPUs (Intel Xeon).", "Our DFT code, r²SCAN single point with band energies (28 atoms, 4×4×4 k-mesh, bands at 4 k-points): 30 s on 4 vCPUs (Intel Xeon).", "Our DFT code, r²SCAN DFPT Γ-point phonons, permittivity and Born charges with their ground state (28 atoms, 3×3×3 k-mesh, further k-points of its own for the field's response): 78 s on 16 vCPUs (AMD EPYC).", "pydefect, finite-size charge corrections, 39 runs: 2 to 8 s each on 4 vCPUs, summing to 1.9 min.", "Our DFT code, r²SCAN single point with band energies (28 atoms, 4×4×4 k-mesh, bands at 13 k-points): 25 s on 4 vCPUs (Intel Xeon).", "Its runs, timed or not, include those on the perfect crystal, and any on an element, but not those behind its hull of competing phases."]}}